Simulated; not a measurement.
{"formula": "BaCu2GeS4", "space_group": "P3_121", "property": "point defect", "of": {"defect": "N on S's site", "site": ["S", "6c", 0.0944, 0.7632, 0.498]}, "method": {"name": "DD-RSH-CAM supercell at one k-point, with the atoms held where r²SCAN left them after a search in PBEsol, and corrected for its size", "program": "VASP 6.6.1, with our DFT code for the band gap and the permittivities, and pydefect 0.10.1 for the correction", "known_error": "Four deep acceptors' levels were 0.4 to 1.2 eV deeper than measured."}, "notes": ["Charges from +1 to −1 were calculated, in a supercell of 72 atoms whose images lie 10.8 Å apart. There, at one mean-value k-point, away from Γ, VASP relaxed nine defect structures with PBEsol, and then, with r²SCAN, the best at each charge that the defect held. A relaxation stops, often at its first step in the second functional, once it is predicted to gain under 4 meV more in the first or 8 meV in the second, and that gain is counted. One that runs out of steps may have up to 50 meV left. The size correction (after Kumagai and Oba) uses a static permittivity of 10.3 to 10.4 by axis. Of two sites it is on the one that is lowest at a charge of −1, by 0.16 eV in PBEsol. Its other charges were started only there, and on another site its levels may differ.", "Only the nearest neighbours are listed, so longer bonds may be left out.", "The remaining notes are on the crystal's structure and ground state.", "A measured crystal that otherwise matches it is reported with a distortion to a lower symmetry, which the calculated one lacks.", "r²SCAN puts Cu's and Ag's filled d levels too high, so such a compound's gap is typically 0.6 to 1.1 eV too narrow, and can close."], "caution": "Some of these results are doubtful; see the notes after them.", "structure": {"cell": {"a": 6.229, "c": 15.446}, "sites": [["Ba", "3a", 0.4318, 0, "1/3"], ["Cu", "6c", 0.0684, 0.4218, 0.4221], ["Ge", "3b", 0.2886, 0, "5/6"], ["S", "6c", 0.0461, 0.5306, 0.0528], ["S", "6c", 0.0944, 0.7632, 0.498]], "relaxed_in": "r²SCAN", "starting_structure": "a measured one from the Crystallography Open Database"}, "values": {"host_band_gap_eV": 3.06, "stable_charges": [0, -1], "transition_levels": [{"charges": "0/-1", "above_valence_band_eV": 1.36, "below_conduction_band_eV": 1.7}]}, "ground_state": {"method": "r²SCAN", "program": "our DFT code", "energy_above_hull_meV_per_atom": 0, "magnetic_order": "none"}, "notes_on_the_results": {"notes": ["VASP then ran DD-RSH-CAM on three of the defect's structures and on the perfect cell, with the atoms held. Those are the states that were stable in r²SCAN or might become so, and the hybrid hasn't tested any other charge. The valence-band top is the perfect cell's highest level, moved by r²SCAN's step from its k-point to the true top, and the gap of 3.1 eV is DD-RSH-CAM's by our DFT code. DD-RSH-CAM's share of exact exchange falls from 100% at short range to 14% at long range, which is the inverse of the crystal's electronic permittivity, and is half way between at 0.4 Å. In our tests DD-RSH-CAM gives Cu₂O its measured gap, but makes those of CuCl, CuBr and CuI 0.5 to 0.8 eV too wide.", "As the Fermi level rises through the gap, the defect's charge goes from 0 to −1. (0/−1) lies 1.36 eV above the valence-band top and 1.70 eV below the conduction-band bottom. No positive state was found to be stable in the gap.", "Counting from the valence-band top, the study from r²SCAN's energies, in HSE06's gap of 2.4 eV, has (0/−1) at 0.84 eV. That puts (0/−1) 1.54 eV below HSE06's conduction-band bottom.", "At a charge of −1, it has 1 Ge at 1.82 Å, 2 Cu at 2.01 Å and 2 Ba at 2.94 to 3.00 Å, where S had 1 Ge at 2.24 Å, 2 Cu at 2.33 to 2.36 Å and 2 Ba at 3.16 to 3.19 Å. At a charge of 0, with one unpaired electron and 82% of the atoms' spin on one Cu, it has 1 Ge at 1.86 Å, 2 Cu at 1.94 Å and 2 Ba at 3.13 Å, where S had 1 Ge at 2.24 Å, 2 Cu at 2.33 to 2.36 Å and 2 Ba at 3.16 to 3.19 Å.", "At a charge of 0, DD-RSH-CAM leaves a force of 1.3 eV/Å, net of any in the perfect cell, on an atom, so that state might gain up to some tenths of an eV by relaxing.", "The remaining notes are on the crystal's structure and ground state.", "The crystal's relaxation began in space group P3_1 with 24 atoms in the primitive cell, and ended within 0.03 Å of the higher symmetry of space group P3_121."]}, "run_times": {"this_property": ["Our DFT code, r²SCAN DFPT permittivity and Born charges with their ground state (24 atoms, 50 k-points, further k-points of its own for the field's response): 6 s on one H100 GPU.", "Our DFT code, RPA@r²SCAN dielectric matrix at one q-point with its ground state (24 atoms, 4 k-points, 2,165 empty bands, 100 eV screening cutoff): 1.7 min on 16 vCPUs (Intel Xeon).", "Our DFT code, DD-RSH-CAM single point (24 atoms, 36 k-points): 2.8 min on 16 vCPUs (AMD EPYC).", "Our DFT code, DD-RSH-CAM's screened stand-in single point with band energies (24 atoms, 36 k-points, bands at 1 k-point): 5.3 min on 16 vCPUs (AMD EPYC).", "Our DFT code, r²SCAN single point (24 atoms, 36 k-points): 27 s on 4 vCPUs (Intel Xeon Platinum 8259CL).", "Our DFT code, HSE06 single point with band energies (24 atoms, 36 k-points, bands at 1 k-point): 4.3 min on 16 vCPUs (AMD EPYC).", "Our DFT code, r²SCAN single point with band energies (24 atoms, 50 k-points, bands at 4 k-points): 38 s on 4 vCPUs (Intel Xeon Platinum 8488C).", "Our DFT code, r²SCAN DFPT Γ-point phonons, permittivity and Born charges with their ground state (24 atoms, 50 k-points, further k-points of its own for the field's response): 4.0 min on 16 vCPUs (AMD EPYC).", "pydefect, finite-size charge corrections, 16 runs: 2 to 5 s each on 4 vCPUs (AMD EPYC), summing to 43 s.", "Its runs, timed or not, include those on the perfect crystal, and the semilocal search for the defect's structures."]}}